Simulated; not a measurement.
{"molecule": "PtO3", "what": "The cross section and rate for the ionisation of platinum trioxide by electrons, with its polarisability, in the gas", "formula": "O3Pt", "about": "Each species is calculated as one molecule in vacuum, in its lowest form found. Molecules are chosen to fill series, and some have never been made.", "series": ["The ions of MO3, in the gas", "The ions of PtOₙ, in the gas"], "method": {"structure": "The lowest form found of the neutral, a triplet, from starts that the learned potential OrbMol-v2 proposed. It was relaxed in ωB97X-D3(BJ), in PySCF.", "cross_section": "The binary-encounter-Bethe (BEB) model of Kim and Rudd (Phys. Rev. A 50, 3954), a formula with no fitted constant, on the binding and kinetic energies of Hartree–Fock orbitals from PySCF 2.15.1. Those are in def2-TZVP. The level with the largest share (77%) of the orbital that ωB97X-D3(BJ)'s ion lacks is moved to ωB97M-V's vertical ionisation energy, as is any that lies above that, and the others keep Hartree–Fock's energies, which are often too deep. The rates depend strongly on those levels, so they're rougher than the peak. It's the total over all the ions that a collision gives, but leaves out excitation followed by autoionisation. Orbitals of like energies are listed together. Atoms beyond Ne have that basis uncontracted, and SBKJC core potentials, after Huo and Kim (Chem. Phys. Lett. 319, 576). Ionisation from those cores is left out.", "on_G₀W₀'s_levels": "The same sum, on ωB97X-D3(BJ)'s orbitals in that basis, with their binding energies from PySCF's G₀W₀ (density-fitted, by analytic continuation), and with no level moved. Each estimates a band of the photoelectron spectrum, without spin–orbit coupling, though beyond about 20 eV a real band often breaks up into satellites. Levels that DFT puts deeper than 40 eV only keep DFT's energies, and are marked so. A level's make-up is Löwdin's, in the free atoms' orbitals. Each spin has levels of its own, which only roughly stand for the ion's multiplets.", "dipole_and_polarisability": "ωB97M-V without its VV10 term, in PySCF, with all electrons in x2c-TZVPPall and diffuse functions. The polarisability is the electronic part alone, from the dipole in small static fields."}, "checks_against_measurements": ["On 1 measured peak cross section of a transition metal's compound, BEB on Hartree–Fock's levels is off by 0.30 Å² (2.0%), but that is too few to judge. BEB on G₀W₀'s levels is off by 9.7%.", "The rates, and the cross sections away from the peak, aren't checked.", "On 23 measured first photoelectron bands of transition metals' compounds (mostly closed shells), G₀W₀ is off by a mean of 0.25 eV (2.6%) and at most 0.7 eV, which passes the limit of 5% that was set beforehand. Their deeper levels aren't checked.", "On 16 measured polarisabilities (of hydrides, halides, three metallocenes and OsO4), ωB97M-V is off by a mean of 0.31 Å³ (3.6%), which passes the limit of 6% that was set beforehand, as do its trends. It had no case like this one, so this counts as unchecked."], "doubts": ["Some of these results are doubtful; see the notes after them."], "vertical_ionisation_energy_eV": {"ωB97M-V": 11.01, "PBE0-D3(BJ)": 11.01, "r²SCAN-D4": 10.98, "B2GP-PLYP-D3(BJ)": 11.94, "CCSD(T)": 11.23}, "Hartree–Fock_orbitals_[binding_eV,kinetic_eV,electrons]": [[9.5, 39.5, 1, "moved to the ionisation energy"], [14.1, 55.8, 2], [14.3, 62.9, 1], [14.9, 81.0, 2, "moved to the ionisation energy"], [15.0, 62.0, 2], [15.7, 65.9, 1], [16.1, 65.2, 2], [17.3, 58.8, 2], [18.8, 67.6, 2], [19.5, 67.9, 1], [19.9, 61.8, 2], [20.6, 63.1, 2], [21.3, 62.8, 2], [34.8, 79.9, 2], [35.8, 74.7, 1], [38.0, 84.7, 2], [38.8, 80.6, 1], [75.8, 64.5, 1], [77.7, 64.2, 5], [127.7, 49.4, 2], [562.9, 794.7, 6]], "BEB_cross_section_Å²": {"12 eV": 0.0998, "15 eV": 0.465, "20 eV": 1.63, "30 eV": 4.1, "50 eV": 6.62, "70 eV": 7.56, "100 eV": 7.89, "200 eV": 6.98, "500 eV": 4.48, "1000 eV": 2.82}, "its_peak": {"eV": 100, "Å²": 7.89}, "BEB_rate_coefficient_for_Maxwellian_electrons_m³_per_s": {"kT = 2 eV": {"value": 7.5e-17, "with_the_methods'_highest_and_lowest_ionisation_energies": [4.9e-17, 7.6e-17]}, "kT = 3 eV": {"value": 7.6e-16, "with_the_methods'_highest_and_lowest_ionisation_energies": [5.9e-16, 7.7e-16]}, "kT = 5 eV": {"value": 6.2e-15, "with_the_methods'_highest_and_lowest_ionisation_energies": [5.4e-15, 6.2e-15]}, "kT = 10 eV": {"value": 4e-14, "with_the_methods'_highest_and_lowest_ionisation_energies": [3.7e-14, 4e-14]}}, "on_G₀W₀'s_levels": {"G₀W₀_levels_[binding_eV,kinetic_eV,electrons,make-up]": [[11.5, 79.9, 2, "64% O 2p, 36% Pt 5d"], [11.8, 53.7, 1, "95% O 2p"], [12.5, 65.8, 1, "99% O 2p"], [12.6, 54.0, 1, "47% Pt 5d, 32% O 2p"], [12.9, 55.1, 1, "48% Pt 5d, 31% O 2p"], [13.2, 65.0, 3, "98% O 2p"], [13.7, 65.2, 2, "97% O 2p"], [14.5, 64.0, 1, "99% O 2p"], [15.7, 58.3, 2, "71% Pt 5d, 29% O 2p"], [16.2, 68.8, 1, "50% O 2p, 37% Pt 5d"], [16.7, 69.3, 1, "52% O 2p, 37% Pt 5d"], [17.4, 62.3, 4, "55% Pt 5d, 39% O 2p"], [18.0, 64.5, 2, "46% Pt 5d, 43% O 2p"], [29.7, 82.1, 2, "85% O 2s"], [30.8, 81.4, 3, "83% O 2s"], [31.5, 78.8, 1, "78% O 2s"], [68.1, 65.1, 2, "100% Pt 5p", "DFT's"], [69.8, 64.5, 4, "98% Pt 5p", "DFT's"], [115.3, 50.5, 2, "98% Pt 5s", "DFT's"], [525.8, 794.0, 6, "100% O 1s", "DFT's"]], "BEB_cross_section_Å²": {"12 eV": 0.0293, "15 eV": 0.655, "20 eV": 2.4, "30 eV": 5.3, "50 eV": 8.15, "70 eV": 9.11, "100 eV": 9.39, "200 eV": 8.16, "500 eV": 5.17, "1000 eV": 3.24}, "its_peak": {"eV": 96, "Å²": 9.39}, "BEB_rate_coefficient_for_Maxwellian_electrons_m³_per_s": {"kT = 2 eV": 8.8e-17, "kT = 3 eV": 9.9e-16, "kT = 5 eV": 8.3e-15, "kT = 10 eV": 5.2e-14}, "agreement": "Its first level, at 11.52 eV, is 4% above ωB97M-V's vertical ionisation energy without its spin–orbit shift. Its peak is 19% above that on Hartree–Fock's levels, and its rate at kT = 3 eV is 31% above theirs."}, "in_ωB97M-V": {"dipole_moment_D": 0.0, "mean_polarisability_Å³": 7.25}, "atoms_in_ωB97X-D3(BJ)_Å": "Pt 0.000 0.000 0.000; O -1.098 0.754 -1.088; O 0.197 0.620 1.592; O 0.902 -1.375 -0.503", "notes_on_the_results": {"doubts": ["The double hybrid lies 0.93 eV outside the other functionals' range for the vertical ionisation energy. Either side may be wrong, as where one determinant describes a species badly.", "In ωB97M-V, PtO3⁺ at the neutral's structure is a mixture of spins (⟨S²⟩ is 1.53, against 0.75 for a pure doublet), and no energy is corrected for that."]}, "run_times": ["ωB97X-D3(BJ) relaxations of a neutral species, with its vibrations, and its single points in four functionals and with spin–orbit coupling, and its ions at that structure, its Hartree–Fock orbitals and its dipole in small fields, in PySCF (4 atoms): 1,141 s on 4 vCPUs (AMD EPYC).", "ωB97X-D3(BJ) single points of a neutral and its cation, with the neutral's Hartree–Fock orbitals and G0W0 levels, in PySCF (4 atoms): 36 s on 4 vCPUs (AMD EPYC)."]}